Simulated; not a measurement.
{"formula": "PbSnTe2", "space_group": "R3m", "property": "surface energy and band edges", "of": {"face": "(1 0 -1 1)", "terminations": ["Pb, with Te at 0.86 Å beneath it as cut", "Sn, with Te at 1.59 Å beneath it as cut"]}, "method": {"name": "r²SCAN+rVV10 on a slab", "program": "dft"}, "notes": ["The cut breaks 8.3 Sn–Te (3.03 to 3.33 Å) and 2.8 Pb–Te (3.10 Å) bonds per nm², besides 2.8 Pb–Te (3.60 Å) contacts, for the two new faces together.", "The slab's two sides differ, so its energy and stress are their means, and any pair of numbers is in the order of the terminations.", "The slab is bare and stoichiometric. A learned potential (PET-OMat) chose its cut.", "The values leave out spin–orbit coupling.", "The remaining notes are on the crystal's structure and ground state.", "Without spin–orbit coupling, the gap in r²SCAN+rVV10 of a compound of Pb, Bi or Po can be far wider than the real one, as it is in PbTe and Bi₂Te₃.", "With spin–orbit coupling a gap in r²SCAN+rVV10 is usually too narrow, so it needn't be nearer the real one than the gap without."], "caution": "Some of these results are doubtful; see the notes after them.", "structure": {"cell": {"a": 4.42, "c": 24.235}, "sites": [["Pb", "3a", 0, 0, 0], ["Sn", "3a", 0, 0, 0.172], ["Te", "3a", 0, 0, 0.5937], ["Te", "3a", 0, 0, 0.7713]], "relaxed_in": "r²SCAN+rVV10", "starting_structure": "a calculated one from the Alexandria database", "slab": {"atoms": 24, "thickness_A": 22.7, "surface_cell": {"a": 4.42, "b": 8.47, "gamma": 105.1}}}, "values": {"mean_surface_energy_J_per_m2": null, "ionisation_energy_eV": null, "electron_affinity_eV": null}, "ground_state": {"method": "r²SCAN+rVV10", "program": "dft", "energy_above_hull_meV_per_atom": 58, "magnetic_order": "none"}, "notes_on_the_results": {"notes": ["As cut, the slab seems to have an electric field inside, from a polar cut or from charge that passes between its sides, and it wasn't relaxed. Another termination of this face needn't have one. Such a field tilts a slab's levels, and makes its energy depend on its thickness. So its figures are unreliable, and none is given as a value.", "The remaining notes are on the crystal's structure and ground state.", "Another structure of this formula, one from the Materials Project in space group R-3m, lies 53 meV per atom below the crystal."], "on_the_method": {"known_error": "None applies, since it gives no value."}}, "run_times": {"this_property": ["The learned potential PET-OMat, first guess at the structure, which DFT may not use (4 atoms): 7 s on 4 vCPUs (Intel Xeon).", "The learned potential PET-OMat, screening and relaxations of candidate slabs, 6 runs (at most 128 atoms): from 18 s (1 face) to 3.3 min (12 faces) on 16 vCPUs, summing to 5.7 min.", "r²SCAN+rVV10 single point, 33 runs: from 15 s (12 atoms, 169 k-points, cell with vacuum) to 3.7 min (24 atoms, 91 k-points, cell with vacuum) on 16 vCPUs, summing to 31 min.", "r²SCAN+rVV10 single point, 18 runs: from 10 s (4 atoms, 245 k-points) to 1.7 min (4 atoms, 1,716 k-points) on 4 vCPUs (AMD EPYC), summing to 11 min.", "r²SCAN+rVV10 relaxation in a fixed cell, 9 runs (cell with vacuum): from 34 s (20 atoms, 15 k-points, 7 steps) to 78 s (40 atoms, 10 k-points, 8 steps) on 16 vCPUs (AMD EPYC), summing to 7.2 min.", "r²SCAN+rVV10 single point with band energies, 4 runs (21 k-points, bands at 21 k-points, cell with vacuum): from 43 s (28 atoms) to 1.7 min (40 atoms) on 16 vCPUs, summing to 4.9 min.", "r²SCAN+rVV10 single point with band energies, 2 runs (4 atoms, bands at 1 k-point): 6 s (108 k-points) and 8 s (196 k-points) on 4 vCPUs (AMD EPYC).", "HSE06 single point with band energies (4 atoms, 108 k-points, bands at 9 k-points): 20 s on 16 vCPUs (AMD EPYC).", "HSE06 single point, 4 runs (8 k-points, cell with vacuum): from 7.0 min (20 atoms) to 23 min (28 atoms) on 16 vCPUs (AMD EPYC), summing to 60 min.", "Together these used 30 vCPU-hours.", "These runs were for 13 cuts of its faces together."]}}